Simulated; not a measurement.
{"series": "Zr on Mg's site in MgO, at each charge, as a scatterer of heat", "what_changes": "the charge", "about": "These values are gathered from the members' own records, and the series may have further members that aren't given here. A pair of members is compared in the methods that have both. The methods disagree on it if two put it in opposite orders, each by more than any stated margin, and it's otherwise too close to tell if one is within that margin. Signs are counted likewise. A percentage is null where the mean size is within the margin. Agreement between methods doesn't show that they're right.", "quantities": [{"quantity": "the thermal resistivity that 1e20 defects per cm³ add at 300 K, in m K/kW", "methods_and_checks": ["Each value is from VASP's force constants in that method, our T-matrix for one defect, and phono3py's Boltzmann equation, with our own sum over the three lowest branches. HSE06 and PBEsol take part of their force constants from r²SCAN, so the three aren't independent. Scattering by free carriers is left out, and for dopants that give them the measured added resistivity is typically four times r²SCAN's. For other impurities r²SCAN's is typically off by a factor of 1.6, either way. Both missed our pass mark of 1.5. Defects nearly always lower the conductivity, so the tally of signs says little here."], "members": [{"member": "a charge of +2", "r²SCAN": 7.66, "HSE06": 7.66, "PBEsol": 8.16}, {"member": "a charge of +1", "r²SCAN": 8.22, "HSE06": 7.76, "PBEsol": 8.61}], "agreement": {"all methods": {"on_each_member's_sign": {"agree": 2, "disagree": 0}, "on_each_pair's_order": {"agree": 1, "disagree": 0}}, "HSE06 against r²SCAN": {"on_each_member's_sign": {"agree": 2, "disagree": 0}, "on_each_pair's_order": {"agree": 1, "disagree": 0}, "mean_difference": -0.23, "mean_absolute_difference_as_percent_of_the_mean_size": 2.9, "mean_absolute_difference_in_changes_between_members_as_percent_of_their_mean_size": 82.1}, "PBEsol against r²SCAN": {"on_each_member's_sign": {"agree": 2, "disagree": 0}, "on_each_pair's_order": {"agree": 1, "disagree": 0}, "mean_difference": 0.445, "mean_absolute_difference_as_percent_of_the_mean_size": 5.6, "mean_absolute_difference_in_changes_between_members_as_percent_of_their_mean_size": 19.6}}}, {"quantity": "the fall in the conductivity, as a mean over directions, at 300 K with 1e20 defects per cm³, in per cent", "methods_and_checks": ["Each value is from VASP's force constants in that method, our T-matrix for one defect, and phono3py's Boltzmann equation, with our own sum over the three lowest branches. HSE06 and PBEsol take part of their force constants from r²SCAN, so the three aren't independent. Scattering by free carriers is left out, and for dopants that give them the measured added resistivity is typically four times r²SCAN's. For other impurities r²SCAN's is typically off by a factor of 1.6, either way. Both missed our pass mark of 1.5. Defects nearly always lower the conductivity, so the tally of signs says little here."], "members": [{"member": "a charge of +2", "r²SCAN": 27.8, "HSE06": 28.2, "PBEsol": 29.2}, {"member": "a charge of +1", "r²SCAN": 29.3, "HSE06": 28.4, "PBEsol": 30.3}], "agreement": {"margin": 1.0, "all methods": {"on_each_member's_sign": {"agree": 2, "disagree": 0}, "on_each_pair's_order": {"agree": 0, "disagree": 0, "too_close_to_tell": 1}}, "HSE06 against r²SCAN": {"on_each_member's_sign": {"agree": 2, "disagree": 0}, "on_each_pair's_order": {"agree": 0, "disagree": 0, "too_close_to_tell": 1}, "mean_difference": -0.25, "mean_absolute_difference_as_percent_of_the_mean_size": 2.3, "mean_absolute_difference_in_changes_between_members_as_percent_of_their_mean_size": 86.7}, "PBEsol against r²SCAN": {"on_each_member's_sign": {"agree": 2, "disagree": 0}, "on_each_pair's_order": {"agree": 1, "disagree": 0}, "mean_difference": 1.2, "mean_absolute_difference_as_percent_of_the_mean_size": 4.2, "mean_absolute_difference_in_changes_between_members_as_percent_of_their_mean_size": 26.7}}}, {"quantity": "the guest's mean stiffness against being moved alone, as a change in per cent from that of the atom that it replaces", "methods_and_checks": ["Each value is from VASP's force constants in that method, our T-matrix for one defect, and phono3py's Boltzmann equation, with our own sum over the three lowest branches. HSE06 and PBEsol take part of their force constants from r²SCAN, so the three aren't independent. Scattering by free carriers is left out, and for dopants that give them the measured added resistivity is typically four times r²SCAN's. For other impurities r²SCAN's is typically off by a factor of 1.6, either way. Both missed our pass mark of 1.5."], "members": [{"member": "a charge of +2", "r²SCAN": 128.0, "HSE06": 132.0, "PBEsol": 127.0}, {"member": "a charge of +1", "r²SCAN": 103.0, "HSE06": 104.0, "PBEsol": 100.0}], "agreement": {"margin": 2.0, "all methods": {"on_each_member's_sign": {"agree": 2, "disagree": 0}, "on_each_pair's_order": {"agree": 1, "disagree": 0}}, "HSE06 against r²SCAN": {"on_each_member's_sign": {"agree": 2, "disagree": 0}, "on_each_pair's_order": {"agree": 1, "disagree": 0}, "mean_difference": 2.5, "mean_absolute_difference_as_percent_of_the_mean_size": 2.2, "mean_absolute_difference_in_changes_between_members_as_percent_of_their_mean_size": 12.0}, "PBEsol against r²SCAN": {"on_each_member's_sign": {"agree": 2, "disagree": 0}, "on_each_pair's_order": {"agree": 1, "disagree": 0}, "mean_difference": -2.0, "mean_absolute_difference_as_percent_of_the_mean_size": 1.7, "mean_absolute_difference_in_changes_between_members_as_percent_of_their_mean_size": 8.0}}}]}